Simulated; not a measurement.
{"formula": "RbSF5", "space_group": "Pnma", "property": "electronic permittivity and Born charges", "method": {"name": "HSE06 perturbation theory, with the ions held, on the structure from r²SCAN", "program": "dft", "known_error": "In our tests of HSE06 on 19 crystals without moments, the electronic permittivity was typically 2% from the measured one, and at worst 35% too low."}, "notes": ["The indices and the reflectance, at normal incidence, hold well below the gap and above the vibrations, and the polarisability is by Clausius and Mossotti's relation. A single permittivity is a mean over directions, and the single index and the reflectance follow from the mean electronic permittivity. The principal indices are listed lowest first, and the birefringence is their spread.", "Tensors have x along a and y in the plane of a and b, and a Born tensor is that of the atom at its site's listed position, with a row for each direction of the field. An element's sites are numbered in the structure's order.", "The structure's stability wasn't tested in HSE06.", "The remaining notes are on the crystal's structure and ground state.", "The gap of a halide in r²SCAN is typically 25 to 35% too narrow, by our tests."], "values": {"electronic_permittivity": 2.05, "refractive_index": 1.43, "principal_refractive_indices": [1.368, 1.457, 1.463], "birefringence": 0.095, "reflectance_below_the_gap": 0.031, "electronic_polarisability_Å3_per_formula_unit": 7.09, "electronic_permittivity_tensor": [[1.87, 0, 0], [0, 2.14, 0], [0, 0, 2.12]], "born_charges_e": [{"site": "Rb", "mean": 1.26, "tensor": [[1.19, 0, -0.07], [0, 1.25, 0], [-0.05, 0, 1.33]]}, {"site": "S", "mean": 3.71, "tensor": [[2.32, 0, -0.55], [0, 4.56, 0], [-0.49, 0, 4.25]]}, {"site": "F1", "mean": -0.74, "tensor": [[-1.12, 0, -0.2], [0, -0.54, 0], [-0.28, 0, -0.56]]}, {"site": "F2", "mean": -1.08, "tensor": [[-0.56, -0.23, 0.17], [-0.08, -1.34, 0.86], [-0.02, 0.78, -1.34]]}, {"site": "F3", "mean": -1.04, "tensor": [[-0.64, 0.29, 0.19], [0.51, -1.3, -0.72], [0.39, -0.73, -1.17]]}]}, "structure": {"cell": {"a": 9.845, "b": 6.105, "c": 7.652}, "sites": [["Rb", "4c", 0.1581, 0.25, 0.1515], ["S", "4c", 0.0951, 0.25, 0.651], ["F", "4c", 0.2508, 0.25, 0.7138], ["F", "8d", 0.0746, 0.0447, 0.8123], ["F", "8d", 0.1469, 0.0508, 0.5029]], "relaxed_in": "r²SCAN", "starting_structure": "a measured one from the Crystallography Open Database"}, "ground_state": {"method": "r²SCAN", "program": "dft", "energy_above_hull_meV_per_atom": 0, "magnetic_order": "none"}, "run_times": {"this_property": ["HSE06 single point (28 atoms, 8 k-points): 28 s on 16 vCPUs (Intel Xeon).", "HSE06 DFPT permittivity and Born charges with their ground state (28 atoms, 8 k-points, further k-points of its own for the field's response): 1.7 min on 16 vCPUs (Intel Xeon).", "Together these used 34 vCPU-minutes."]}}